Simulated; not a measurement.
{"formula": "K3Dy3US8", "space_group": "R-3m", "property": "magnetic ground state among collinear orders", "method": {"name": "r²SCAN+rVV10", "program": "our DFT code", "known_error": "On compounds of Ce, Yb and the actinides in our tests, it told rightly whether a magnet has a net moment or is an antiferromagnet in 29 of 41, and gave moments to 30 of 43 that have no magnetic order. Its competing phases and elements may have used any of our builds. Put on one zero, their energies agreed within 0.13 meV per atom in nine of ten, but about one magnetic run in fifty ended in another state."}, "notes": ["The moments are spins alone, and a site's is that within a sphere whose radius is about 0.4 of its atom's shortest bond.", "Dy is calculated as trivalent, with its 4f electrons held in the core, so their moment and levels are left out. Its PAW file is pslibrary's, regenerated with an added f projector that was set by agreement with VASP.", "A partly filled 5f shell has several states in r²SCAN, and a calculation can end in one that is up to 0.1 eV per atom above the lowest, with another gap and another ranking of the magnetic orders.", "The moments on uranium are the spins alone, without the orbital moment, which opposes the spin and is usually as large or larger. The real moments on uranium, and their order, may be quite different, or they may vanish.", "The fillings of the 5f orbitals in these states weren't compared, so some of the difference between them may not be a coupling of the spins.", "r²SCAN puts the filled 5f levels of uranium too high and the empty ones too low, so the real gap may be much wider than r²SCAN's."], "caution": "Some of these results are doubtful; see the notes after them.", "structure": {"cell": {"a": 8.012, "c": 22.012}, "sites": [["K", "9d", 0.5, 0, 0.5], ["Dy", "9e", 0.5, 0, 0], ["U", "3a", 0, 0, 0], ["S", "6c", 0, 0, 0.2658], ["S", "18h", 0.1654, 0.8346, 0.0665]], "relaxed_in": "r²SCAN+rVV10", "starting_structure": "a calculated one from the Alexandria database"}, "values": {"magnetic_order_without_4f_moments": "antiferromagnetic", "kind_of_order_is_decided_in_this_method": true, "net_moment_without_4f_moments_μB_per_formula_unit": 0.0, "site_moments_without_4f_moments_μB": {"U": [1.9, -1.9]}, "list_of_orders_from_another_structure_or_filling": [{"order": "the ground state's order (spins opposed in half of the U–U pairs at 8.00 Å and none at 8.67 Å)", "energy_meV_per_magnetic_atom": -79}, {"order": "spins opposed in all of the U–U pairs at 8.00 Å and none at 8.67 Å", "energy_meV_per_magnetic_atom": -17.3}, {"order": "parallel spins", "energy_meV_per_magnetic_atom": 0}, {"order": "spins opposed in none of the U–U pairs at 8.00 Å and all at 8.67 Å", "energy_meV_per_magnetic_atom": 0.0}]}, "ground_state": {"method": "r²SCAN+rVV10", "program": "our DFT code", "energy_above_hull_meV_per_atom": 16}, "notes_on_the_results": {"notes": ["By their coarse meshes of k-points, the list's energies can be several meV off.", "The runs in the list of orders had another structure, spin state or filling of the orbitals than the ground state, so their energies don't measure the coupling of its spins.", "Spins are opposed in 2/3 of the U–U pairs at 8.01 Å and in 1/3 at 8.67 Å. The spins form alternating (101) layers, 6.6 Å apart. With its spins parallel, the net moment is 2.00 μB per formula unit, which counts the spin outside the spheres too.", "This is the lowest state found from 12 collinear starts. The list's distances and energies, per U, are from rougher runs with fewer k-points, on one structure close to the final one. With the two compared states relaxed and with the full k-points, this state lies 24 meV per U below parallel spins. The list leaves out further states, from +39 up.", "Parallel spins gain 101 meV per U on leaving the crystal's symmetry, under which the electrons share a degenerate level's orbitals equally. That comes from filling some of those orbitals rather than others, together with the distortion, and mostly from the filling if the atoms hardly move. The comparison of the orders allows for it.", "Spin–orbit coupling, which the search of orders leaves out, splits an f shell's levels by itself, so the real crystal may gain nothing by distorting.", "A distortion to a lower symmetry strains the crystal by up to 0.2%, which is averaged out in the structure that is given.", "Its bands and formation energy have no values with spin–orbit coupling, since VASP, which has to add it for this crystal, doesn't find our DFT code's gap, or its lack of one."]}}